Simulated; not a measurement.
{"formula": "Ti3In5", "space_group": "Pmmm", "property": "magnetic moments under pressure", "method": {"name": "r²SCAN, from cells of slightly less and more volume with the shape and atoms relaxed, at 0 K", "program": "dft", "known_error": "In our tests of r²SCAN on three strongly magnetic metals, the net moment's fall with pressure was within 12% of the measured one in two of them, but three times too small in YFe₂, and in 29 crystals whose d ln m/d ln V was 1 or more, another meta-GGA found no magnetic order in half, and typically differed by a factor of two in the rest."}, "caution": "The crystal's structure or ground state is in some doubt; see the notes after the results.", "structure": {"cell": {"a": 4.224, "b": 4.36, "c": 8.72}, "sites": [["Ti", "1a", 0, 0, 0], ["Ti", "2s", 0.5, 0, 0.2576], ["In", "1c", 0, 0, 0.5], ["In", "1f", 0.5, 0.5, 0], ["In", "1h", 0.5, 0.5, 0.5], ["In", "2r", 0, 0.5, 0.234]], "relaxed_in": "r²SCAN", "starting_structure": "a guess, made by putting other elements into another crystal's structure, and relaxing or resizing it with learned potentials"}, "values": {"log_moment_slope_with_log_volume": 4.37, "hydrostatic_bulk_modulus_GPa": 84.8}, "ground_state": {"method": "r²SCAN", "program": "dft", "energy_above_hull_meV_per_atom": 68, "magnetic_order": "antiferromagnetic"}, "notes_on_the_results": {"notes": ["With 2% less and more volume (steps of 0.02 in ln V), and the shape and atoms relaxed, in the same magnetic order, the pressure changes by +1.78 and −1.61 GPa, which is a bulk modulus of 84.8 GPa. Each 1% of volume changes a by 0.31%, b by 0.33% and c by 0.36%.", "The integral of the spin density's size, which is 0.38 μB per atom, changes by −8.91% when squeezed and by +8.57% when stretched, so d ln m/d ln V is 4.37.", "The remaining notes are on the crystal's structure and ground state.", "Only some starts reach its moments, and DFT often gives such a metal moments that the real one lacks, so this one's may not be real."]}, "run_times": {"this_property": ["r²SCAN relaxation in a fixed cell, 6 runs (16 atoms, 256 k-points, spin-polarised): from 20 s (1 step) to 55 s (2 steps) on 16 vCPUs (Intel Xeon), summing to 3.9 min."]}}